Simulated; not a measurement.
{"formula": "BeO", "space_group": "P6_3mc", "property": "a dopant's or impurity's charge states, levels and formation energy", "of": {"defect": "interstitial B"}, "series": ["Guests between the atoms in BeO (P6_3mc)", "B between the atoms in different crystals"], "results": {"r²SCAN": {"method": {"name": "r²SCAN supercell at one k-point, searched from several starting structures in PBEsol, with more supplied afterwards, corrected for its size, and set against HSE06's band edges, with the energies of the states that are stable or nearly so from a larger supercell of 224 atoms", "program": "VASP 6.6.1 for the supercells and the alignment of the band edges, and our DFT code for the host's permittivities, gap in HSE06 and competing phases, with our own scripts for the search, the relaxations and the size correction", "known_error": "As it's run here, against 10 measured levels of interstitials (all in Si or Ge), this method was 0.08 eV off on average, or 7% of the gap (18% at worst), where guessing mid-gap is 27% off. Any that it didn't find in the gap (2) count as at its edge. That passed our mark. The tests of the method as it's run here weren't blind: the calculation, and our rules for which values count, were refined after results on those cases had been seen, though nothing was fitted to them. Formation energies were checked only for 8 interstitial 3d metals in Si, and were 0.43 eV (16%) from measured ones on average, and mostly too low.", "formation_energies": "They are VASP's, all lowered by 0.02 eV, which is our DFT code's difference from it on single points at a charge of +3, each with its own elements. That is because VASP's PAW files here are lighter. At a charge of −5 the shifted energy still lies about 0.15 eV above our DFT code's."}, "values": {"host_band_gap_in_HSE06_eV": 9.56, "stable_charges": [3, 1, 0, -1, -2, -3, -5], "further_charges_may_be_stable": true, "transition_levels": [{"charges": "+3/+1", "above_valence_band_eV": 4.95, "below_conduction_band_eV": 4.62}, {"charges": "+1/0", "above_valence_band_eV": 5.47, "below_conduction_band_eV": 4.09}, {"charges": "0/-1", "above_valence_band_eV": 6.85, "below_conduction_band_eV": 2.71}, {"charges": "-1/-2", "above_valence_band_eV": 7.35, "below_conduction_band_eV": 2.22}, {"charges": "-2/-3", "above_valence_band_eV": 7.58, "below_conduction_band_eV": 1.99}, {"charges": "-3/-5", "above_valence_band_eV": 8.35, "below_conduction_band_eV": 1.22}], "formation_energy_with_fermi_level_at_valence_band_top_eV": {"+3": -6.35, "+2": -0.99, "+1": 3.54, "0": 9.02, "-1": 15.87, "-2": 23.21, "-3": 30.79, "-4": 39.32, "-5": 47.48}, "formation_energy_with_fermi_level_in_mid_gap_eV": 8.0, "growth_for_these_energies": {"favours_the_defect": "most", "chemical_potentials_from_elements_at_0_K_eV": {"B": 0.0}, "in_equilibrium_with": ["elemental B"]}, "unpaired_electrons": {"+3": 0, "+1": 0, "0": 1, "-1": 0, "-2": 1, "-3": 0, "-5": 0}}, "bader_charges": {"method": "Bader's partition of r²SCAN's density in our DFT code, on VASP's structures and spins, in units of e. They are usually much smaller than formal charges.", "by_the_cell's_charge": {"+3": {"guest": 2.43, "nearest_neighbours": [{"element": "O", "count": 4, "mean_charge": -1.71, "in_the_perfect_crystal": -1.76}]}, "+1": {"guest": 0.77, "nearest_neighbours": [{"element": "O", "count": 1, "mean_charge": -1.74, "in_the_perfect_crystal": -1.76}]}, "0": {"guest": 0.01, "nearest_neighbours": [{"element": "O", "count": 1, "mean_charge": -1.71, "in_the_perfect_crystal": -1.76}]}, "−1": {"guest": -0.69, "nearest_neighbours": [{"element": "O", "count": 1, "mean_charge": -1.77, "in_the_perfect_crystal": -1.76}]}, "−2": {"guest": -1.47, "nearest_neighbours": [{"element": "O", "count": 1, "mean_charge": -1.73, "in_the_perfect_crystal": -1.76}]}, "−3": {"guest": -2.23, "nearest_neighbours": [{"element": "Be", "count": 5, "mean_charge": 1.71, "in_the_perfect_crystal": 1.76}, {"element": "O", "count": 1, "mean_charge": -1.74, "in_the_perfect_crystal": -1.76}]}, "−5": {"guest": -3.78, "nearest_neighbours": [{"element": "Be", "count": 5, "mean_charge": 1.7, "in_the_perfect_crystal": 1.76}]}}}, "second_code": {"method": "Our DFT code repeated the stable states in r²SCAN as single points on VASP's structures and spins, with its own PAW files and its own energies of the elements. It then searched each for a lower electronic state, with the spin free and the atoms held. The structures, the band edges, any change in a larger supercell and any hydrogen-like estimate are taken from the first calculation, so those aren't checked.", "levels_above_valence_band": {"(+3/+1)": {"VASP_eV": 4.95, "dft_eV": 4.93, "difference_as_percent_of_the_gap": -0.1}, "(+1/0)": {"VASP_eV": 5.47, "dft_eV": 5.46, "difference_as_percent_of_the_gap": -0.2}, "(0/−1)": {"VASP_eV": 6.85, "dft_eV": 6.85, "difference_as_percent_of_the_gap": 0.0}, "(−1/−2)": {"VASP_eV": 7.35, "dft_eV": 7.33, "difference_as_percent_of_the_gap": -0.1}, "(−2/−3)": {"VASP_eV": 7.58, "dft_eV": 7.54, "difference_as_percent_of_the_gap": -0.3}, "(−3/−5)": {"VASP_eV": 8.35, "dft_eV": 8.32, "difference_as_percent_of_the_gap": -0.3}}, "formation_energy_from_the_elements_in_mid_gap": {"VASP_eV": 8.01, "dft_eV": 8.0, "difference_as_percent": -0.2}, "search_by_charge": {"+3": "It found no state more than 0.05 eV lower.", "+1": "It found no state more than 0.05 eV lower.", "0": "It found no state more than 0.05 eV lower.", "−1": "It found no state more than 0.05 eV lower.", "−2": "It found no state more than 0.05 eV lower.", "−3": "It found no state more than 0.05 eV lower.", "−5": "It found no state more than 0.05 eV lower."}}, "g0w0": {"method": "Our DFT code ran G₀W₀ from r²SCAN, without spin–orbit coupling, on the host's own cell, with a k-mesh of 5×5×3, and on the defect's closed shells, with the supercell's 104 sites and one k-point. A closed shell's quasiparticle gives the level with the atoms held, and our own code corrects that for the cell's size, taking its charge as a point. VASP's energy of the relaxation that follows is added where an electron leaves, and subtracted where one arrives. A level that takes several electrons at once is the mean of its steps. These levels weren't converged in the cell's size or checked against measurements, and a d or f level can depend strongly on the functional from which G₀W₀ starts.", "host's_gap_eV": 11.27, "levels": {"(+1/0)": {"r²SCAN's_level_as_percent_of_HSE06's_gap": 57, "G₀W₀'s_level_above_its_valence_band_eV": 6.38, "as_percent_of_its_gap": 57, "steps": [{"from_charge": 1, "to_charge": 0, "G₀W₀'s_level_with_the_atoms_held_eV": 8.62, "r²SCAN's_relaxation_energy_eV": 2.25, "change_in_a_larger_supercell_eV": 0.01}]}, "(0/−1)": {"r²SCAN's_level_as_percent_of_HSE06's_gap": 72, "G₀W₀'s_level_above_its_valence_band_eV": 7.69, "as_percent_of_its_gap": 68, "steps": [{"from_charge": -1, "to_charge": 0, "G₀W₀'s_level_with_the_atoms_held_eV": 6.28, "r²SCAN's_relaxation_energy_eV": 1.45, "change_in_a_larger_supercell_eV": -0.04}]}, "(−1/−2)": {"r²SCAN's_level_as_percent_of_HSE06's_gap": 77, "G₀W₀'s_level_above_its_valence_band_eV": 8.36, "as_percent_of_its_gap": 74, "steps": [{"from_charge": -1, "to_charge": -2, "G₀W₀'s_level_with_the_atoms_held_eV": 10.34, "r²SCAN's_relaxation_energy_eV": 2.02, "change_in_a_larger_supercell_eV": 0.04}]}, "(−2/−3)": {"r²SCAN's_level_as_percent_of_HSE06's_gap": 79, "G₀W₀'s_level_above_its_valence_band_eV": 8.37, "as_percent_of_its_gap": 74, "steps": [{"from_charge": -3, "to_charge": -2, "G₀W₀'s_level_with_the_atoms_held_eV": 7.05, "r²SCAN's_relaxation_energy_eV": 1.54, "change_in_a_larger_supercell_eV": -0.22}]}, "(−3/−5)": {"r²SCAN's_level_as_percent_of_HSE06's_gap": 87, "G₀W₀'s_level_above_its_valence_band_eV": 9.46, "as_percent_of_its_gap": 84, "steps": [{"from_charge": -3, "to_charge": -4, "G₀W₀'s_level_with_the_atoms_held_eV": 13.28, "r²SCAN's_relaxation_energy_eV": 3.02, "change_in_a_larger_supercell_eV": -0.38}, {"from_charge": -5, "to_charge": -4, "G₀W₀'s_level_with_the_atoms_held_eV": 8.56, "r²SCAN's_relaxation_energy_eV": 1.21, "change_in_a_larger_supercell_eV": -0.74}]}}}}, "HSE06": {"method": {"name": "HSE06 supercell at one k-point, with the atoms relaxed from where r²SCAN left them after a search in PBEsol, and from the structures that were supplied afterwards, and corrected for its size, with r²SCAN's changes of energy in a larger supercell of 224 atoms", "program": "Our DFT code, after the semilocal runs in VASP 6.6.1, with our own scripts for the search, the relaxations and the size correction", "known_error": "As it's run here, against 9 measured levels of interstitials (all in Si or Ge), this method was 0.13 eV off on average, or 12% of the gap (28% at worst), where guessing mid-gap is 26% off. Any that it didn't find in the gap (2) count as at its edge. That missed our pass mark, since it lacked over a fifth of the levels. It gave no value for 1 more. The tests of the method as it's run here weren't blind: the calculation, and our rules for which values count, were refined after results on those cases had been seen, though nothing was fitted to them."}, "values": {"host_band_gap_eV": 9.56, "stable_charges": [3, 1, 0, -1, -2, -3, -5], "further_charges_may_be_stable": true, "transition_levels": [{"charges": "+3/+1", "above_valence_band_eV": 4.9, "below_conduction_band_eV": 4.67}, {"charges": "+1/0", "above_valence_band_eV": 5.37, "below_conduction_band_eV": 4.19}, {"charges": "0/-1", "above_valence_band_eV": 6.65, "below_conduction_band_eV": 2.92}, {"charges": "-1/-2", "above_valence_band_eV": 7.29, "below_conduction_band_eV": 2.27}, {"charges": "-2/-3", "above_valence_band_eV": 7.32, "below_conduction_band_eV": 2.25}, {"charges": "-3/-5", "above_valence_band_eV": 8.26, "below_conduction_band_eV": 1.31}], "capture_of_a_carrier": {"charge_before": 0, "captures": "hole", "zero_phonon_line_eV": 5.37, "relaxation_energy_eV": 1.75, "mean_phonon_energy_meV": null, "huang_rhys_factor": null, "classical_barrier_to_nonradiative_capture_eV": null, "emission_peak_if_radiative_eV": 3.63, "emission_width_at_300_K_eV": null}}}, "DD-RSH-CAM": {"method": {"name": "DD-RSH-CAM supercell at one k-point, with the atoms relaxed from where r²SCAN left them after a search in PBEsol, and from the structures that were supplied afterwards, and corrected for its size, with r²SCAN's changes of energy in a larger supercell of 224 atoms", "program": "Our DFT code, after the semilocal runs in VASP 6.6.1, with our own scripts for the search, the relaxations and the size correction", "known_error": "As it's run here, against 9 measured levels of interstitials (all in Si or Ge), this method was 0.23 eV off on average, or 20% of the gap (54% at worst), and mostly too high, where guessing mid-gap is 26% off. Any that it didn't find in the gap (2) count as at its edge. That missed our pass mark, since it lacked over a fifth of the levels. It gave no value for 1 more. The tests of the method as it's run here weren't blind: the calculation, and our rules for which values count, were refined after results on those cases had been seen, though nothing was fitted to them."}, "values": {"host_band_gap_eV": 11.66, "stable_charges": [3, 1, 0, -1, -3, -5], "further_charges_may_be_stable": true, "transition_levels": [{"charges": "+3/+1", "above_valence_band_eV": 6.29, "below_conduction_band_eV": 5.38}, {"charges": "+1/0", "above_valence_band_eV": 6.79, "below_conduction_band_eV": 4.87}, {"charges": "0/-1", "above_valence_band_eV": 8.12, "below_conduction_band_eV": 3.54}, {"charges": "-1/-3", "above_valence_band_eV": 8.76, "below_conduction_band_eV": 2.9}, {"charges": "-3/-5", "above_valence_band_eV": 9.54, "below_conduction_band_eV": 2.12}]}}}, "agreement": "The functionals r²SCAN, HSE06 and DD-RSH-CAM agree that this defect can turn positive (a donor level) or negative (an acceptor level), but not on its charges: in r²SCAN and HSE06 it is stable at a charge of +3, +1, 0, −1, −2, −3 and −5; in DD-RSH-CAM at +3, +1, 0, −1, −3 and −5. A level counts here however deep it is, and needn't dope the crystal. Further charges may be stable in each. Of the levels that can be compared, (−3/−5) differs most: r²SCAN, HSE06 and DD-RSH-CAM put it 87%, 86% and 82% of the way up their gaps, and differ by 5% of the gap. These results aren't independent: they share the structures that were supplied, the hybrids otherwise start from r²SCAN's structures and spins, or from each other's, and try no other charge, and r²SCAN takes HSE06's band edges.", "formation_energy_from_the_elements_in_mid_gap": {"about": "The guest comes from its element at 0 K, and any atom that it replaces returns to its own, so no compound limits their chemical potentials. The Fermi level is in the middle of HSE06's gap, and each method has its own lowest charge there. The elements have r²SCAN's structures and magnetic orders in each method, but for weak moments and moves worth under 0.05 eV, and any change that r²SCAN found in a larger supercell is added in each. Unless it's noted otherwise, the r²SCAN and rev-vdW-DF2 values are VASP's, shifted by our DFT code's difference from it on single points in r²SCAN. The HSE06 value comes from the same code and supercells as its levels, with no dispersion forces. The rev-vdW-DF2 value comes from single points in VASP on r²SCAN's structures and spins, at each charge within 0.5 eV of the lowest in r²SCAN. HSE06's and rev-vdW-DF2's formation energies haven't been checked against measurements.", "r²SCAN": {"program": "VASP, shifted towards our DFT code", "charge": 3, "energy_eV": 8.0}, "HSE06": {"program": "our DFT code", "charge": 3, "energy_eV": 8.02, "by_charge_with_fermi_level_at_valence_band_top_eV": {"+3": -6.33, "+1": 3.46, "0": 8.84, "−1": 15.48, "−2": 22.77, "−3": 30.09, "−5": 46.6}}, "rev-vdW-DF2": {"program": "VASP, shifted towards our DFT code", "charge": 3, "energy_eV": 8.09}, "agreement": {"on_the_sign": "they agree", "spread_eV": 0.09, "spread_as_percent_of_the_mean_size": 1}}, "explaining_quantities": {"about": "These are for the first supercell, and the charges that came out stable, except those whose energy is only an estimate. Each functional relaxes from the last one's structure, and stops once it's predicted to gain under 8 meV more (16 in r²SCAN, after its first step), so distances may be a few hundredths of an Å off its own minimum, or still the last one's. One k-point can split bonds that should be equal, by as much as 6% for a soft centre in a narrow gap, and so a splitting of that size doesn't show a real distortion. A guest's move off its site may be false too. Orbitals are Kohn–Sham ones at the supercell's one k-point, which misses the band edges, and count from that functional's own valence-band top with no correction for the cell's charge, so they aren't transition levels. The nearest atoms needn't all be bonded.", "host_band_edges_on_r²SCAN's_structure_with_the_mean_potentials_aligned": {"r²SCAN": {"valence_band_top_eV": 0.0, "conduction_band_bottom_eV": 8.57}, "HSE06": {"valence_band_top_eV": -0.89, "conduction_band_bottom_eV": 8.67}}, "host_static_permittivity_in_r²SCAN_principal_values": [6.7, 6.7, 7.5], "r²SCAN": {"moments_and_shares": "within VASP's atomic spheres", "by_charge": {"+3": {"nearest_atoms_Å": {"O": [1.5, 1.5, 1.51, 1.53]}, "largest_move_of_a_host_atom_Å": 3.01, "the_cell's_moment_μB": 0, "highest_filled_orbital": {"eV": -0.23, "percent_on_the_guest": 0}, "lowest_empty_orbital": {"eV": 8.72, "percent_on_the_guest": 1}}, "+1": {"nearest_atoms_Å": {"O": [1.22], "Be": [1.65, 2.18, 2.19]}, "largest_move_of_a_host_atom_Å": 0.73, "the_cell's_moment_μB": 0, "highest_filled_orbital": {"eV": 1.16, "percent_on_the_guest": 36}, "lowest_empty_orbital": {"eV": 6.18, "percent_on_the_guest": 53}}, "0": {"nearest_atoms_Å": {"O": [1.28], "Be": [1.76, 1.76, 2.23]}, "largest_move_of_a_host_atom_Å": 0.87, "the_cell's_moment_μB": 1, "moment_on_the_guest_μB": 0.3, "highest_filled_orbital": {"eV": 4.27, "percent_on_the_guest": 33}, "lowest_empty_orbital": {"eV": 6.35, "percent_on_the_guest": 35}}, "-1": {"nearest_atoms_Å": {"O": [1.38], "Be": [1.71, 1.71, 2.16]}, "largest_move_of_a_host_atom_Å": 1.05, "the_cell's_moment_μB": 0, "highest_filled_orbital": {"eV": 5.36, "percent_on_the_guest": 38}, "lowest_empty_orbital": {"eV": 6.92, "percent_on_the_guest": 49}}, "-2": {"nearest_atoms_Å": {"O": [1.42], "Be": [1.77, 1.79, 1.8]}, "largest_move_of_a_host_atom_Å": 1.3, "the_cell's_moment_μB": 1, "moment_on_the_guest_μB": 0.3, "highest_filled_orbital": {"eV": 4.09, "percent_on_the_guest": 32}, "lowest_empty_orbital": {"eV": 6.07, "percent_on_the_guest": 35}}, "-3": {"nearest_atoms_Å": {"O": [1.5], "Be": [1.74, 1.76, 1.78, 1.78, 1.82]}, "largest_move_of_a_host_atom_Å": 1.54, "the_cell's_moment_μB": 0, "highest_filled_orbital": {"eV": 4.88, "percent_on_the_guest": 34}, "lowest_empty_orbital": {"eV": 8.95, "percent_on_the_guest": 6}}, "-5": {"nearest_atoms_Å": {"Be": [1.67, 1.7, 1.7, 1.71, 1.75]}, "largest_move_of_a_host_atom_Å": 3.04, "the_cell's_moment_μB": 0, "highest_filled_orbital": {"eV": 5.18, "percent_on_the_guest": 38}, "lowest_empty_orbital": {"eV": 9.41, "percent_on_the_guest": 1}}}}, "HSE06": {"moments_and_shares": "Hirshfeld's and Voronoi's, in our DFT code", "by_charge": {"+3": {"nearest_atoms_Å": {"O": [1.49, 1.49, 1.51, 1.53]}, "largest_move_of_a_host_atom_Å": 3.01, "the_cell's_moment_μB": 0, "highest_filled_orbital": {"eV": -0.24, "percent_on_the_guest": 0}, "lowest_empty_orbital": {"eV": 9.72, "percent_on_the_guest": 0}}, "+1": {"nearest_atoms_Å": {"O": [1.22], "Be": [1.67, 2.17, 2.18]}, "largest_move_of_a_host_atom_Å": 0.74, "the_cell's_moment_μB": 0, "highest_filled_orbital": {"eV": 1.27, "percent_on_the_guest": 39}, "lowest_empty_orbital": {"eV": 7.36, "percent_on_the_guest": 49}}, "0": {"nearest_atoms_Å": {"O": [1.28], "Be": [1.77, 1.78, 2.23]}, "largest_move_of_a_host_atom_Å": 0.87, "the_cell's_moment_μB": 1, "moment_on_the_guest_μB": 0.38, "highest_filled_orbital": {"eV": 4.54, "percent_on_the_guest": 36}, "lowest_empty_orbital": {"eV": 7.42, "percent_on_the_guest": 35}}, "-1": {"nearest_atoms_Å": {"O": [1.37], "Be": [1.73, 1.73, 2.16]}, "largest_move_of_a_host_atom_Å": 1.04, "the_cell's_moment_μB": 0, "highest_filled_orbital": {"eV": 5.62, "percent_on_the_guest": 40}, "lowest_empty_orbital": {"eV": 8.13, "percent_on_the_guest": 44}}, "-2": {"nearest_atoms_Å": {"O": [1.4], "Be": [1.78, 1.79, 1.8]}, "largest_move_of_a_host_atom_Å": 1.29, "the_cell's_moment_μB": 1, "moment_on_the_guest_μB": 0.36, "highest_filled_orbital": {"eV": 4.37, "percent_on_the_guest": 32}, "lowest_empty_orbital": {"eV": 7.05, "percent_on_the_guest": 34}}, "-3": {"nearest_atoms_Å": {"O": [1.49], "Be": [1.76, 1.77, 1.78, 1.79, 1.82]}, "largest_move_of_a_host_atom_Å": 1.54, "the_cell's_moment_μB": 0, "highest_filled_orbital": {"eV": 5.17, "percent_on_the_guest": 34}, "lowest_empty_orbital": {"eV": 9.99, "percent_on_the_guest": 7}}, "-5": {"nearest_atoms_Å": {"Be": [1.69, 1.71, 1.71, 1.72, 1.76]}, "largest_move_of_a_host_atom_Å": 3.04, "the_cell's_moment_μB": 0, "highest_filled_orbital": {"eV": 5.5, "percent_on_the_guest": 38}, "lowest_empty_orbital": {"eV": 10.37, "percent_on_the_guest": 0}}}}, "DD-RSH-CAM": {"moments_and_shares": "Hirshfeld's and Voronoi's, in our DFT code", "by_charge": {"+3": {"nearest_atoms_Å": {"O": [1.49, 1.49, 1.5, 1.53]}, "largest_move_of_a_host_atom_Å": 2.99, "the_cell's_moment_μB": 0, "highest_filled_orbital": {"eV": -0.27, "percent_on_the_guest": 0}, "lowest_empty_orbital": {"eV": 11.92, "percent_on_the_guest": 1}}, "+1": {"nearest_atoms_Å": {"O": [1.2], "Be": [1.68, 2.18, 2.19]}, "largest_move_of_a_host_atom_Å": 0.73, "the_cell's_moment_μB": 0, "highest_filled_orbital": {"eV": 1.53, "percent_on_the_guest": 41}, "lowest_empty_orbital": {"eV": 9.77, "percent_on_the_guest": 48}}, "0": {"nearest_atoms_Å": {"O": [1.27], "Be": [1.78, 1.79, 2.22]}, "largest_move_of_a_host_atom_Å": 0.87, "the_cell's_moment_μB": 1, "moment_on_the_guest_μB": 0.38, "highest_filled_orbital": {"eV": 4.94, "percent_on_the_guest": 38}, "lowest_empty_orbital": {"eV": 9.82, "percent_on_the_guest": 35}}, "-1": {"nearest_atoms_Å": {"O": [1.36], "Be": [1.73, 1.75, 2.16]}, "largest_move_of_a_host_atom_Å": 1.04, "the_cell's_moment_μB": 0, "highest_filled_orbital": {"eV": 6.16, "percent_on_the_guest": 40}, "lowest_empty_orbital": {"eV": 10.43, "percent_on_the_guest": 43}}, "-3": {"nearest_atoms_Å": {"O": [1.49], "Be": [1.75, 1.77, 1.78, 1.79, 1.81]}, "largest_move_of_a_host_atom_Å": 1.54, "the_cell's_moment_μB": 0, "highest_filled_orbital": {"eV": 5.65, "percent_on_the_guest": 36}, "lowest_empty_orbital": {"eV": 12.15, "percent_on_the_guest": 7}}, "-5": {"nearest_atoms_Å": {"Be": [1.7, 1.72, 1.72, 1.73, 1.76]}, "largest_move_of_a_host_atom_Å": 3.06, "the_cell's_moment_μB": 0, "highest_filled_orbital": {"eV": 6.06, "percent_on_the_guest": 38}, "lowest_empty_orbital": {"eV": 12.51, "percent_on_the_guest": 0}}}}}, "structure": {"host": {"relaxed_in": "r²SCAN", "relaxed_by": "our DFT code", "cell": {"a": 2.691, "c": 4.371}, "sites": [["Be", "2b", "1/3", "2/3", 0], ["O", "2b", "1/3", "2/3", 0.3777]], "starting_structure": "a measured one from the Crystallography Open Database"}, "defect_in_r²SCAN": {"supercell_vectors_Å": [[6.727, 6.991, 0.0], [-2.691, 9.321, 0.0], [4.036, 2.33, 8.741]], "the_16_nearest_atoms_from_the_guest_by_charge_Å": {"+3": [["O", -1.21, -0.72, -0.52], ["O", 0.01, 1.41, -0.52], ["O", 0.0, 0.0, 1.51], ["O", 1.28, -0.74, -0.39], ["Be", 0.0, 1.58, 2.16], ["Be", -1.37, -0.79, 2.16], ["Be", -1.37, 2.32, 0.0], ["Be", -2.7, 0.02, 0.0], ["Be", 1.36, -0.79, 2.19], ["Be", -1.34, -2.35, 0.01], ["Be", 2.7, 0.12, 0.12], ["Be", 1.36, 2.35, 0.01], ["Be", 0.0, 1.54, -2.23], ["Be", -1.33, -0.77, -2.24], ["Be", 1.25, -2.41, 0.13], ["O", -0.05, 0.03, -2.83]], "+1": [["O", 0.98, -0.55, -0.46], ["Be", -1.33, 0.77, 0.6], ["Be", 0.49, -2.08, 0.44], ["Be", 2.05, 0.62, 0.44], ["Be", 0.51, -0.28, -2.17], ["O", -2.42, -0.21, -0.12], ["O", -1.01, 2.21, -0.12], ["O", -1.04, 0.61, 2.18], ["O", -0.9, 0.52, -2.3], ["Be", 0.37, -0.21, 2.58], ["O", -0.92, -2.54, -0.15], ["O", 0.41, -1.78, 2.01], ["O", 1.76, 0.54, 2.01], ["O", 1.77, 2.07, -0.15], ["Be", -2.3, -0.23, -1.77], ["Be", -0.94, 2.11, -1.78]], "0": [["O", -0.9, 0.52, 0.75], ["Be", 1.34, -0.77, 0.84], ["Be", -0.2, 0.11, -1.75], ["Be", -0.39, 1.98, 0.95], ["Be", -1.92, -0.65, 0.95], ["O", 1.18, -0.68, -2.1], ["O", 1.12, -2.27, 0.25], ["O", 2.54, 0.15, 0.25], ["O", -0.29, 1.74, -1.99], ["O", -1.65, -0.63, -1.99], ["O", 1.02, 2.46, 0.28], ["O", -1.65, -2.12, 0.28], ["O", 1.09, -0.64, 2.46], ["Be", 1.09, -2.18, -1.42], ["Be", 2.43, 0.13, -1.42], ["Be", -0.3, 0.17, 2.95]], "-1": [["O", -0.77, -0.44, 1.06], ["Be", 1.34, 0.77, 0.72], ["Be", -0.29, -0.17, -1.68], ["Be", -0.35, -1.94, 0.9], ["Be", -1.85, 0.67, 0.91], ["O", 1.16, 0.66, -2.11], ["O", 2.61, -0.15, 0.19], ["O", 1.2, 2.32, 0.19], ["O", -1.58, 2.14, 0.22], ["O", 1.05, -2.47, 0.22], ["Be", -0.3, -0.18, 2.67], ["O", 1.15, 0.66, 2.39], ["O", -1.66, 0.65, -2.1], ["O", -0.26, -1.77, -2.11], ["Be", 2.43, -0.13, -1.45], ["Be", 1.12, 2.17, -1.46]], "-2": [["O", 0.59, -0.69, -1.08], ["Be", 0.01, 1.73, 0.37], ["Be", -1.51, -0.84, 0.49], ["Be", -0.32, 0.25, -1.75], ["Be", 1.54, -0.88, 0.41], ["Be", 0.11, -0.03, 1.86], ["O", 0.06, 1.64, 2.04], ["O", -1.38, -0.8, 2.11], ["O", -1.34, -2.34, -0.13], ["O", 1.53, -0.83, 2.12], ["O", -2.75, 0.02, -0.12], ["O", 1.44, 2.37, -0.15], ["O", -1.34, 2.48, -0.14], ["O", 2.83, -0.01, -0.15], ["O", 1.49, -2.45, -0.04], ["O", -1.43, -0.73, -2.39]], "-3": [["O", 0.12, -0.98, -1.13], ["Be", 0.05, 1.72, 0.29], ["Be", -1.52, -0.68, 0.57], ["Be", -0.32, 0.35, -1.71], ["Be", 1.55, -0.68, 0.54], ["Be", 0.03, 0.05, 1.82], ["O", 0.02, 1.72, 2.03], ["O", -1.43, -2.25, 0.01], ["O", 1.49, -2.28, 0.04], ["O", -1.45, -0.7, 2.21], ["O", 1.5, -0.69, 2.19], ["Be", -1.13, -1.95, -1.62], ["O", -2.8, 0.15, -0.08], ["Be", 1.27, -1.94, -1.66], ["O", 2.85, 0.12, -0.11], ["O", -1.35, 2.58, -0.12]], "-5": [["Be", 1.44, -0.84, 0.15], ["Be", -0.02, 1.65, 0.39], ["Be", -1.45, -0.81, 0.38], ["Be", -0.03, -0.01, -1.71], ["Be", -0.08, 0.03, 1.75], ["O", -0.06, 1.75, 2.09], ["O", -1.56, -0.83, 2.08], ["O", 1.36, 2.45, -0.15], ["O", -1.47, -2.4, -0.15], ["O", -2.82, 0.01, -0.13], ["O", -1.41, 2.46, -0.15], ["O", 1.31, -2.52, -0.34], ["O", 2.85, 0.09, -0.35], ["O", -0.05, 1.59, -2.4], ["O", -1.42, -0.8, -2.39], ["O", 1.37, -0.79, -2.44]]}}}, "notes": {"on all the methods": ["Charges from +3 to −5 were calculated, in a supercell of 104 atoms whose images lie 9.7 Å apart. There, at one mean-value k-point, away from Γ, VASP relaxed 134 defect structures with PBEsol, and then, with r²SCAN, the best at each charge that the defect held. A relaxation stops, often at its first step in the second functional, once it is predicted to gain under 4 meV more in the first or 8 meV in the second (16 after its first step), and that gain is counted. One that runs out of steps may have up to 50 meV left. The size correction (after Kumagai and Oba) uses a static permittivity of 6.7 to 7.5 by axis. Of the structures in PBEsol, 84 began from random places, at charges of +3, +2, +1, 0, −1, −2 and −3. Where PBEsol left other forms near the best there, the lowest few were relaxed in r²SCAN too. Last, nine in PBEsol began from the best structure of a nearby charge. That stage, with its finds carried to nearby charges, lowered the first supercell's own state by 0.27 eV at +3, 0.21 eV at +1 and 0.19 eV at −1. After all that, five more structures were supplied, since other runs of ours suggested a lower state or a further stable charge. At +3, −2, −3, −4 and −5 there were five that we had reached by relaxations, at this charge or others, from a structure that our searches by DFT had found for another guest in this crystal. Each was relaxed in r²SCAN in the first supercell and, if it was sound there, in the larger one, which decides. That lowered r²SCAN's own state by 0.53 eV at +3, 0.20 eV at −2 and 0.12 eV at −3. At −4 and −5 it gave the only state that the defect holds by itself in r²SCAN. This study's search in PBEsol hadn't reached −4 and −5. Each form that we had reached so was also tried in PBEsol at any nearby charge where it seemed promising, and only the best were supplied.", "But for what was supplied, only its likeliest places and some random ones were calculated, so a lower one may have been missed.", "A guest that takes a host atom's site, and leaves that atom between the others, can count as this defect too, but the search often misses such forms. The values aren't compared with those of the two as separate defects, which may cost less.", "At a charge of −3 and −5 it has in effect taken one O's site in the first supercell, so the atom without a site is the host's.", "At a charge of +3 it has pushed one Be so far that it may have taken that atom's site, and left that atom as the interstitial. The two may then cost less apart.", "Only the nearest neighbours are listed, so longer bonds may be left out.", "Every value leaves out spin–orbit coupling, which in r²SCAN hardly changes the host's gap.", "The host was relaxed with its symmetry kept. On a coarser k-mesh that both codes took, VASP's gap with the supercell's PAW files differs from our DFT code's in HSE06 by +0.000 eV (+0.0%), and in DD-RSH-CAM by −0.006 eV (−0.1%).", "DD-RSH-CAM's share of exact exchange comes from the electronic permittivity in r²SCAN, and wasn't made self-consistent. Fitted to the screening in the random-phase approximation on r²SCAN's bands, its inverse range is 1.55 Å⁻¹.", "The search can still miss a lower structure. In 91 settled defects of a random sample, twelve further random starting structures at each charge that they held lowered the least energy at some Fermi level by over 0.1 eV in 11, in r²SCAN's first supercell. The median of those falls was 0.4 eV (17% of the gap), and the largest 1.9 eV. Counting unstable charges too, 27 of 424 states fell by over 0.1 eV. This record's values include no such further random structures.", "At a charge of +3, +1 and −1, the stage with random starts replaced the search's earlier state, for a gain of under 0.5 eV. That earlier state didn't go on to any larger supercell or hybrid, where it could be the lower. ", "To scale any error here, 0.1 eV is 1% of this crystal's gap in HSE06. The tests and other runs of ours that the methods' notes cite mostly used earlier builds of the programs."], "on r²SCAN": ["Aligned by the mean electrostatic potential, HSE06's valence-band top lies 0.89 eV below r²SCAN's, and its conduction-band bottom 0.10 eV above r²SCAN's, whose gap is 8.57 eV with the supercell's settings. Unless it is said below, a deep level stays put while those edges move, so its depth changes by that edge's shift.", "With r²SCAN, VASP also relaxed the states that are stable or nearly so in a larger supercell, of 224 atoms whose images lie 12.5 Å apart, and corrected them likewise. That changed their energies by +0.07 eV at +3, −0.14 eV at +2, −0.10 eV at +1, −0.09 eV at 0, −0.14 eV at −1, −0.10 eV at −2, −0.32 eV at −3, −0.70 eV at −4 and −1.44 eV at −5. The results include those changes, while the structures and the relaxation that follows a capture are the first cell's. Any other charge takes the change of the nearest one that was repeated. Counting from the valence-band top, the first cell alone gave (+3/+1) at 5.03 eV; (+1/0) at 5.47 eV; (0/−1) at 6.89 eV; (−1/−2) at 7.31 eV; (−2/−3) at 7.80 eV; (−3/−4) at 8.91 eV; (−4/−5) at 8.91 eV. A still larger cell might move (−2/−3) and (−3/−5) by up to as much again, either way.", "The level (+3/+1) takes more than one electron at once (negative U), and there the charge +2 lies 0.41 eV higher. The level (−3/−5) takes more than one electron at once (negative U), and there the charge −4 lies 0.18 eV higher.", "At a charge of +3, it has 4 O at 1.50 to 1.53 Å, and one Be atom has moved 3.0 Å away from it. At a charge of +1, it has 1 O at 1.22 Å, and one O atom has moved 0.7 Å away from it. At a charge of 0, with one unpaired electron and 89% of the atoms' spin on one B, two Be and one O, it has 1 O at 1.28 Å, and one O atom has moved 0.9 Å away from it. At a charge of −1, it has 1 O at 1.38 Å, and one O atom has moved 1.0 Å away from it. At a charge of −2, with one unpaired electron and 59% of the atoms' spin on one B and one Be, it has 1 O at 1.42 Å, and one O atom has moved 1.3 Å away from it.", "At a charge of +2 the defect can capture an electron from the conduction-band bottom, which frees 5.03 eV. Its luminescence isn't settled, since in one parabola the forces would account for under half of the relaxation within the cell (as where a bond forms or breaks, or more rarely where one k-point sets the two states' unlike orientations apart in energy). The atoms then move, by 6.5 amu^½ Å in mass-weighted distance. Any error in HSE06's gap passes into these energies. This capture is at the level (+2/+1), 4.53 eV above the valence-band top and 5.03 eV below the conduction-band bottom. That isn't among the levels above, since the state at a charge of +2 misses being stable by 0.41 eV where it comes nearest. In that state, with one unpaired electron and 57% of the atoms' spin on one B, it has 3 O at 1.47 Å.", "At a charge of −5 the correction for the cell's size is 6.8 eV. It takes the charge as a point, and hasn't been tested here at so high a charge, so what rests on that state is less sure than usual. The study stops at a charge of −5, though the defect may have room for more electrons. So a level may be missing, and the formation energy too high where the Fermi level is high.", "With the Fermi level less than 2.12 eV above the valence-band top, or less than 0.07 eV below the conduction-band bottom, its energy is below zero, so it would form until it had pushed the Fermi level back.", "The size correction reaches 6.8 eV in the first supercell, so the energy at a charge of +3, −3, −4 and −5 is less sure. The charge −2 is stable by only 0.11 eV, which is within this method's error, so it may not be stable at all. Its structure at a charge of −3 and −5 isn't described here, and may differ by bonds that are broken or made. HSE06 often makes so wide a gap too narrow, by a few tenths of an eV or, in the widest, by over 2 eV, so levels may lie further from one edge or both than is given, and one just inside the true gap may be missed. The edges' error also passes into the formation energies of charged states, and of those with a shallow or localised carrier.", "The chemical potentials rest on energies at 0 K in r²SCAN, by our DFT code, of the elements, the host and any competing phases, each relaxed within its symmetry and searched for lower magnetic states in small cells. Those phases were picked from lists of known and predicted crystals by earlier calculations and learned potentials' estimates, so one may have been missed. Unmeasured cells that seem to be only the host with a little of the guest weren't counted."], "on HSE06": ["Our DFT code then relaxed the perfect cell and twelve of the defect's structures in HSE06, on the same lattice. The perfect cell's atoms hardly moved. The valence-band top and the gap of 9.56 eV are HSE06's by our DFT code for the crystal's own cell, whose atoms were relaxed likewise, but on a k-mesh and with its symmetry kept. That hardly changed the gap.", "At each structure's end our DFT code searched for a lower electronic state, with the net spin free. The atoms were held in that search, so it can miss a state that is lower only once they have moved. For the states that count it found none more than 0.03 eV lower.", "Last, this hybrid relaxed the defect straight from each supplied structure. At +3, −2, −3, −4 and −5 that gave the state that counts, whose gain on relaxing is from there.", "With r²SCAN, VASP also relaxed the states that are stable or nearly so in a larger supercell, of 224 atoms whose images lie 12.5 Å apart, and corrected them likewise. That changed their energies by +0.07 eV at +3, −0.14 eV at +2, −0.10 eV at +1, −0.09 eV at 0, −0.14 eV at −1, −0.10 eV at −2, −0.32 eV at −3, −0.70 eV at −4 and −1.44 eV at −5. HSE06 wasn't run in that cell, and its energies at those charges are given the same changes. A still larger cell might move a level by up to as much again, either way. Any other charge takes the change of the nearest one that was repeated.", "As the Fermi level rises through the gap, the defect's charge goes from +3 to +1, then 0, then −1, then −2, then −3, then −5. (+3/+1) lies 4.90 eV above the valence-band top and 4.67 eV below the conduction-band bottom. It takes more than one electron at once (negative U), and there the charge +2 lies 0.51 eV higher. (+1/0) lies 5.37 eV above the valence-band top and 4.19 eV below the conduction-band bottom. (0/−1) lies 6.65 eV above the valence-band top and 2.92 eV below the conduction-band bottom. (−1/−2) lies 7.29 eV above the valence-band top and 2.27 eV below the conduction-band bottom. (−2/−3) lies 7.32 eV above the valence-band top and 2.25 eV below the conduction-band bottom. (−3/−5) lies 8.26 eV above the valence-band top and 1.31 eV below the conduction-band bottom. It takes more than one electron at once (negative U), and there the charge −4 lies 0.31 eV higher.", "Counting from the valence-band top, the study from r²SCAN's energies, in the same gap, has (+3/+1) at 4.95 eV; (+1/0) at 5.47 eV; (0/−1) at 6.85 eV; (−1/−2) at 7.35 eV; (−2/−3) at 7.57 eV; (−3/−5) at 8.35 eV.", "At a charge of +3, it has 4 O at 1.49 to 1.53 Å, and one Be atom has moved 3.0 Å away from it. At a charge of +1, it has 1 O at 1.22 Å, and one O atom has moved 0.7 Å away from it. At a charge of 0, with one unpaired electron and 56% of the atoms' spin on one B and one O, it has 1 O at 1.28 Å, and one O atom has moved 0.9 Å away from it. At a charge of −1, it has 1 O at 1.37 Å, and one O atom has moved 1.0 Å away from it. At a charge of −2, with one unpaired electron and 37% of the atoms' spin on one B, it has 1 O at 1.40 Å, and one O atom has moved 1.3 Å away from it.", "The defect's own relaxation in HSE06 gained 0.01 eV at +3, 0.01 eV at +2, 0.01 eV at +1, 0.01 eV at 0, 0.02 eV at −1, 0.01 eV at −2, 0.02 eV at −3, 0.02 eV at −4 and 0.02 eV at −5.", "At a charge of 0 the defect can capture a hole from the valence-band top, which frees 5.37 eV. The atoms then move, by 4.2 amu^½ Å in mass-weighted distance, and give 1.75 eV to phonons, so the emission peaks at 3.63 eV. Of that relaxation, 0.42 eV is the correction for the cell's size, mostly for the ions' polarisation beyond it. The motion and its forces are only those within the cell. Any error in HSE06's gap passes into these energies. So this capture's relaxation probably includes a step from one well to another, which one pair of parabolas doesn't describe, and no phonon energy, Huang–Rhys factor, barrier or width is given. This hybrid's light, as it's calculated here, wasn't checked against measurement.", "At a charge of −5 the correction for the cell's size is 7.1 eV. It takes the charge as a point, and hasn't been tested here at so high a charge, so what rests on that state is less sure than usual. The study stops at a charge of −5, though the defect may have room for more electrons. So a level may be missing where the Fermi level is high.", "The charge −2 is stable by only 0.02 eV, which is within this method's error, so it may not be stable at all. HSE06 often makes so wide a gap too narrow, by a few tenths of an eV or, in the widest, by over 2 eV, so levels may lie further from one edge or both than is given, and one just inside the true gap may be missed."], "on DD-RSH-CAM": ["Our DFT code then relaxed the perfect cell and twelve of the defect's structures in DD-RSH-CAM, on the same lattice. The perfect cell's atoms hardly moved. The valence-band top and the gap of 11.66 eV are DD-RSH-CAM's by our DFT code for the crystal's own cell, whose atoms were relaxed likewise, but on a k-mesh and with its symmetry kept. That narrowed the gap by 0.01 eV. DD-RSH-CAM's share of exact exchange falls from 100% at short range to 34% at long range, which is the inverse of the crystal's electronic permittivity, and is half way between at 0.3 Å.", "At each structure's end our DFT code searched for a lower electronic state, with the net spin free. The atoms were held in that search, so it can miss a state that is lower only once they have moved. For the states that count it found none more than 0.03 eV lower.", "Last, this hybrid relaxed the defect straight from each supplied structure. At +3, −2, −3, −4 and −5 that gave the state that counts, whose gain on relaxing is from there.", "With r²SCAN, VASP also relaxed the states that are stable or nearly so in a larger supercell, of 224 atoms whose images lie 12.5 Å apart, and corrected them likewise. That changed their energies by +0.07 eV at +3, −0.14 eV at +2, −0.10 eV at +1, −0.09 eV at 0, −0.14 eV at −1, −0.10 eV at −2, −0.32 eV at −3, −0.70 eV at −4 and −1.44 eV at −5. DD-RSH-CAM wasn't run in that cell, and its energies at those charges are given the same changes. A still larger cell might move a level by up to as much again, either way. Any other charge takes the change of the nearest one that was repeated.", "As the Fermi level rises through the gap, the defect's charge goes from +3 to +1, then 0, then −1, then −3, then −5. (+3/+1) lies 6.29 eV above the valence-band top and 5.38 eV below the conduction-band bottom. It takes more than one electron at once (negative U), and there the charge +2 lies 0.42 eV higher. (+1/0) lies 6.79 eV above the valence-band top and 4.87 eV below the conduction-band bottom. (0/−1) lies 8.12 eV above the valence-band top and 3.54 eV below the conduction-band bottom. (−1/−3) lies 8.76 eV above the valence-band top and 2.90 eV below the conduction-band bottom. It takes more than one electron at once, but there the charge −2 lies 0.02 eV higher, so near that a negative U isn't shown. (−3/−5) lies 9.54 eV above the valence-band top and 2.12 eV below the conduction-band bottom. It takes more than one electron at once (negative U), and there the charge −4 lies 0.41 eV higher.", "Counting from the valence-band top, the study from r²SCAN's energies, in HSE06's gap of 9.6 eV, has (+3/+1) at 4.95 eV; (+1/0) at 5.47 eV; (0/−1) at 6.85 eV; (−1/−2) at 7.35 eV; (−2/−3) at 7.57 eV; (−3/−5) at 8.35 eV. That puts (+3/+1) 4.62 eV, (+1/0) 4.09 eV, (0/−1) 2.72 eV, (−1/−2) 2.22 eV, (−2/−3) 1.99 eV and (−3/−5) 1.22 eV below HSE06's conduction-band bottom.", "At a charge of +3, it has 4 O at 1.49 to 1.53 Å, and one Be atom has moved 3.0 Å away from it. At a charge of +1, it has 1 O at 1.20 Å, and one O atom has moved 0.7 Å away from it. At a charge of 0, with one unpaired electron and 57% of the atoms' spin on one B and one O, it has 1 O at 1.27 Å, and one O atom has moved 0.9 Å away from it. At a charge of −1, it has 1 O at 1.36 Å, and one O atom has moved 1.0 Å away from it. At a charge of −3, it has 1 O at 1.49 Å and 5 Be at 1.75 to 1.81 Å, and one O atom has moved 1.5 Å away from it.", "The defect's own relaxation in DD-RSH-CAM gained 0.03 eV at +3, 0.05 eV at +2, 0.03 eV at +1, 0.02 eV at 0, 0.04 eV at −1, 0.04 eV at −2, 0.05 eV at −3, 0.06 eV at −4 and 0.34 eV at −5.", "The following capture's numbers are only for information, and aren't settled, since one of its two states isn't counted as stable. At a charge of +1 the defect can capture a hole from the valence-band top, which frees 5.87 eV. Its luminescence isn't settled, since in one parabola the forces would account for under half of the relaxation within the cell (as where a bond forms or breaks, or more rarely where one k-point sets the two states' unlike orientations apart in energy), so these numbers are only for information. The atoms then move, by 6.6 amu^½ Å in mass-weighted distance, and give 4.76 eV to phonons, so the emission peaks at 1.11 eV. Of that relaxation, 0.46 eV is the correction for the cell's size, mostly for the ions' polarisation beyond it. The motion and its forces are only those within the cell. By the forces that set off that motion, the phonons' mean energy is 53 meV, and so the Huang–Rhys factor is 90. That makes the band 1.18 eV wide at half its height in the cold, and 1.35 eV at 300 K. The two states' parabolas cross 0.06 eV up, which is the classical barrier to capture without light. Any error in DD-RSH-CAM's gap passes into these energies. This capture is at the level (+2/+1), 5.87 eV above the valence-band top and 5.79 eV below the conduction-band bottom. That isn't among the levels above, since the state at a charge of +2 misses being stable by 0.42 eV where it comes nearest. In that state, with one unpaired electron and 39% of the atoms' spin on one B, it has 3 O at 1.45 Å.", "At a charge of −5 the correction for the cell's size is 7.1 eV. It takes the charge as a point, and hasn't been tested here at so high a charge, so what rests on that state is less sure than usual. The study stops at a charge of −5, though the defect may have room for more electrons. So a level may be missing where the Fermi level is high.", "In our tests on oxides of Zn, Cd or main-group metals, DD-RSH-CAM's gap was usually wider than the measured one, in nine of them by 0.7 eV on average. So this gap may be too wide, and levels may lie nearer one edge or both than is given."]}, "run_times": ["HSE06 single point, with a search for lower states, in our DFT code (104 atoms): 123 s on 8 vCPUs (AMD EPYC).", "HSE06 relaxation, with a search for lower states, in our DFT code, 8 runs (104 to 105 atoms): 90 to 1,412 s each on 8 vCPUs (AMD EPYC, Intel Xeon).", "HSE06 band edges of the host in our DFT code, 2 runs (4 atoms): 5 to 6 s each on 16 vCPUs (AMD EPYC).", "HSE06 relaxation of the host's own cell in our DFT code (4 atoms): 7 s on 8 vCPUs (AMD EPYC).", "DD-RSH-CAM single point, with a search for lower states, in our DFT code, 2 runs (104 to 105 atoms): 230 to 340 s each on 8 vCPUs (AMD EPYC).", "DD-RSH-CAM relaxation, with a search for lower states, in our DFT code, 9 runs (104 to 105 atoms): 180 to 2,560 s each on 8 vCPUs (AMD EPYC, Intel Xeon).", "DD-RSH-CAM band edges of the host in our DFT code (4 atoms): 6 s on 16 vCPUs (AMD EPYC).", "DD-RSH-CAM relaxation of the host's own cell in our DFT code (4 atoms): 14 s on 8 vCPUs (AMD EPYC).", "DD-RSH-CAM band edges of the host in our DFT code (4 atoms): 28 s on 8 vCPUs (Intel Xeon).", "HSE06 relaxation, with a search for lower states, in our DFT code, 6 runs (105 atoms): 13 to 22 s each on one H100.", "HSE06 single point, with a search for lower states, in our DFT code (105 atoms): 11 s on one H100.", "DD-RSH-CAM relaxation, with a search for lower states, in our DFT code, 6 runs (104 to 105 atoms): 21 to 33 s each on one H100.", "HSE06 single point of a reference in our DFT code (12 atoms): 20 s on 8 vCPUs (AMD EPYC).", "r²SCAN single point, with a search for lower states, in our DFT code, 8 runs (104 to 105 atoms): 47 to 403 s each on 8 vCPUs (AMD EPYC 9755, Intel Xeon).", "r²SCAN single point of a reference in our DFT code (12 atoms): 4 s on 8 vCPUs (AMD EPYC).", "G₀W₀ of the host in our DFT code (4 atoms): 12 s on 16 vCPUs (Intel Xeon).", "G₀W₀ of a doped supercell in our DFT code, 4 runs (105 atoms): 42 to 166 s each on 16 vCPUs (AMD EPYC 9755, Intel Xeon)."]}